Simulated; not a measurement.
{"formula": "BaO", "space_group": "Fm-3m", "property": "band gap's change with temperature", "method": {"name": "the non-adiabatic theory of Allen, Heine and Cardona, with r²SCAN's electrons and harmonic phonons from displaced atoms in a supercell, and a learned potential's thermal expansion", "program": "VASP 6.6.1, with our DFT code for the Born charges, the electronic permittivity and the expansion's effect on the gap; UPET 0.3.1 for the learned potentials; phonopy 4.13.0 to test the phonons; and our own scripts for the force constants, the longest polar waves, Fröhlich's estimate and the expansion", "known_error": "In our tests on tetrahedral group IV, III–V and II–VI semiconductors, 12 slopes near 300 K were typically 12% off measurement, mostly too gentle, and 15 zero-point shifts 40% off (most against the values in Miglio et al., arXiv:2011.12765), mostly too large in size, but other crystals may err far more: in LiH the method missed nearly all of the gap's measured fall from 0 to 300 K."}, "notes": ["Each shift, and each change of the cell, is from the static crystal, whose atoms are at rest. A band edge's shift is positive upward in energy. The edges' wave vectors are the ground state's, and a real or warm crystal may order its valleys otherwise. Excitons, spin–orbit coupling and the phonons' anharmonicity are left out.", "The thermal expansion is by the quasi-harmonic approximation to first order, in the learned potential PET-OMAD, on a structure that the potential relaxed and DFT didn't. Its strains are put on the cell that is given, and DFT gives their effect on the gap.", "Such potentials' expansions are typically 10 to 20% off measurement, and sometimes far more.", "The phonons were calculated in one supercell, of 54 atoms and with one wave vector for its electrons, and interpolated to a mesh of 32×32×32, with a correction for longer polar waves.", "A broadening of the levels by 20 meV leaves the polar phonons' part of the slope unsure by about 20%, and usually too steep.", "Fröhlich's binding, αħω, is what the field of the polar phonons alone would give a carrier at its band edge, and is only for comparison. Its mass is the square of the mean of √m over directions and over the edge's bands, a polar phonon's energy from the edge.", "The gap at 300 K is the ground state's gap plus the shift, so it has that gap's error.", "The remaining notes are on the crystal's structure and ground state.", "The gap in r²SCAN is typically 20 to 30% too narrow, by our tests."], "caution": "Some of these results are doubtful; see the notes after them.", "structure": {"cell": {"a": 5.544}, "sites": [["Ba", "4a", 0, 0, 0], ["O", "4b", 0.5, 0.5, 0.5]], "relaxed_in": "r²SCAN", "starting_structure": "a measured one from the Crystallography Open Database"}, "values": {"slope_at_300_K_meV_per_K": 0.04, "zero_point_shift_meV": -274, "shift_at_300_K_meV": -225, "change_from_0_to_300_K_meV": 49, "band_gap_at_300_K_in_r²SCAN_eV": 2.15, "by_vibrations_at_a_fixed_lattice": {"slope_at_300_K_meV_per_K": -0.13, "zero_point_shift_meV": -292, "shift_at_300_K_meV": -284}, "by_thermal_expansion": {"slope_at_300_K_meV_per_K": 0.17, "zero_point_shift_meV": 18, "shift_at_300_K_meV": 59}, "valence_edge_at_a_fixed_lattice": {"at": "X", "slope_at_300_K_meV_per_K": 0.25, "zero_point_shift_meV": 189, "shift_at_300_K_meV": 224}, "conduction_edge_at_a_fixed_lattice": {"at": "X", "slope_at_300_K_meV_per_K": 0.12, "zero_point_shift_meV": -103, "shift_at_300_K_meV": -60}, "frohlich_coupling": {"hole": 4.7, "electron": 2.9}, "frohlich_binding_meV": {"hole": 236, "electron": 145}, "frohlich_mass_m_e": {"hole": 1.4, "electron": 0.54}, "mean_electronic_permittivity": 3.9, "mean_static_permittivity": 52.1, "mean_polar_phonon_meV": 50, "mean_phonon_meV": 20, "rms_displacement_along_one_axis_pm": {"O": {"0 K": 7.2, "300 K": 11.8}, "Ba": {"0 K": 3.9, "300 K": 9.9}}, "volume_change_in_a_learned_potential_percent": {"0 K": 0.56, "300 K": 1.88}}, "measured": ["Measured: band gap 4.0 eV (rocksalt).", "Measured: band gap 4.2 eV (single crystal).", "Measured: band gap 3.8 eV.", "Measured: electronic permittivity 4 (298 K).", "Measured: electronic permittivity 3.83.", "Measured: electronic permittivity 4 (square of refractive index).", "Measured: static permittivity 34 (298 K).", "Measured: static permittivity 34 (at 248 and 333 K, 600 MHz)."], "ground_state": {"method": "r²SCAN", "program": "our DFT code", "energy_above_hull_meV_per_atom": 0, "band_gap_eV": 2.38, "magnetic_order": "none"}, "notes_on_the_results": {"notes": ["A second learned potential, PET-MAD, gives its own expansion, likewise of a structure that it relaxed, which moves the gap by +14 meV at 0 K and +41 meV at 300 K, with a slope of +0.119 meV/K.", "Halving that mesh moves the shifts at 0 and 300 K by 8 and 20 meV, and the slope by 0.09 meV/K, so they are rough.", "In VASP's runs for the vibrations, the gap between the wave vectors of the ground state's edges is 2.38 eV before any shift.", "The gap's slope is positive here, in all or at a fixed lattice, and we haven't shown that this method gets any gap's widening right. Such a slope can hang on soft vibrations, which depend on the functional."]}, "run_times": {"this_property": ["Our DFT code, r²SCAN single point, 8 runs (2 atoms): from 1 s (7×7×7 k-mesh) to 10 s (1,024 k-points) on 4 vCPUs (Intel Xeon), summing to 17 s.", "Our DFT code, r²SCAN DFPT permittivity and Born charges with their ground state (2 atoms, 7×7×7 k-mesh): 3 s on 4 vCPUs (Intel Xeon).", "The learned potential PET-OMAD, relaxation, and quasi-harmonic phonons in supercells (2-atom unit cell): 28 s on 4 vCPUs (AMD EPYC).", "Our DFT code, r²SCAN single point with band energies, 7 runs (2 atoms, 6×6×6 k-mesh, bands at 32 k-points): 1 s each on 4 vCPUs (Intel Xeon), summing to 7 s.", "The learned potential PET-MAD, relaxation, and quasi-harmonic phonons in supercells (2-atom unit cell): 31 s on 4 vCPUs (AMD EPYC)."]}}